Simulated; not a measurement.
{"material": "perovskite LaLuO₃, as a (001) film at 0% biaxial strain", "wanted": "its permittivity, soft modes and gap, as a capacitor's dielectric", "series": ["perovskite LaMO₃, as a (001) film at 0% biaxial strain: M changes", "perovskite LaLuO₃, as a (001) film under biaxial strain: the strain changes", "perovskite LaLuO₃, as a (hkl) film at 0% biaxial strain: the film's plane changes"], "method": "Plane-wave PAW DFT in VASP 6.6.1 (a patched build, r10), at 0 K and without spin, in a neutral periodic cell, La₄Lu₄O₁₂. It has a cutoff of 600 eV, mostly the GW potentials, a correction for Pulay stress, and 16 k-points, moved a quarter of a step off Γ. The 4f shell of Lu is held in the core. The learned potential PET-MAD searched for distortions from 34 shaken starts, in 2 orientations, and PBEsol relaxed its lowest minimum. Each functional relaxed the atoms and the lattice itself, and went on downhill wherever a vibration at Γ was unstable, alone or with a strain, whose stiffness was taken from the learned potential. So only distortions with this cell's period were tried. The film is a bulk cell with no surfaces, which can stretch and shear out of its plane. Its strain is counted from the stress-free cell's lattice in the same functional, made cubic at its own volume, and is positive in tension. Force constants are by central differences: along all 57 directions in PBEsol, and along the soft and polar ones (11 in r²SCAN+rVV10 and 11 in the LDA) in the others, with PBEsol's between the rest. Optical permittivities and Born charges are by perturbation theory, which VASP doesn't have for meta-GGAs. So each permittivity that is labelled r²SCAN+rVV10 has that functional's structure and forces, but PBEsol's optical part and Born charges on that structure. For fields of 1 MV/cm, the atoms are relaxed at fixed strain under the field's forces on their zero-field Born charges, with the symmetry that the field leaves. Gaps are on a finer mesh through Γ. A hybrid's is for the r²SCAN+rVV10 structure, as PBEsol's gap there plus the hybrid's change from it on a coarse mesh. The dielectric-dependent hybrid is PBE0 with its share of exact exchange set to 1 over PBEsol's mean optical permittivity there.", "definitions": "Permittivities are relative and at fixed strain, for one domain with classical ions at 0 K, and have no part from moving walls, hopping defects or carriers. a, b and c are the conventional axes of the ideal perovskite structure, as this cell deforms them. Where it shears them, values along a, b and c are along the three perpendicular directions that lie nearest to them. A mean is a third of the trace. A numerical range is for every force constant being 0.1 eV/Å² stiffer or softer, and a permittivity is given as over a value where a direction that carries a dipole is too flat to resolve. The permittivity between two fields is the change in electric displacement over the change in field, each applied to the relaxed cell. An axis's soft mode is the lowest transverse vibration that gives at least a tenth of the ions' permittivity along it, or else the one that gives most. Where several give about a tenth, a slight change in the forces can change which that is. Even with no strain, a film's plane can split equal vibrations, and so their share. Vibrations within 5 per cm of each other count as one. A negative frequency is an imaginary one. A polar distortion is one that allows a polarisation which the ions on their ideal sites wouldn't, and may be only a dopant's off-centring. Shifts are from the nearest ideal sites, less the anions' mean shift. Their polarisation has no part from the electrons, and includes that of the atoms that move around a dopant or vacancy, which isn't ferroelectricity. Space groups hold within 0.012 Å, and coordinations are Hoppe's effective ones. A cell's framework is the bonds of the cations on Lu's sites, up to 1.3 times each one's mean length. The cell counts as its phase while it keeps most of the ideal framework's bonds, gains few others, and keeps roughly its shape, so it may be tilted, distorted, or rebuilt around a dopant.", "known_errors": ["Against measurements, where the first method is judged by marks that were set beforehand. In these checks alone, a cell with any polar distortion counts as having a 1/ε of 0, since none of the measured crystals is ferroelectric.", "1/ε of zirconates, hafnates, scandates and like perovskites at room temperature, in r²SCAN+rVV10, PBEsol and the LDA: 22 values are off by a mean 10%, 13% and 11%, or with signs −2.5%, −8% and −2.3% (mark 20%). That passes.", "1/ε between undoped oxides or their axes, in r²SCAN+rVV10, PBEsol and the LDA: 20 changes are off by 23%, 24% and 26% of their mean size (mark 50%); the sign is right in 20, 20 and 20 of 20 (mark 80%). That passes. Scored again afterwards, with each polar cell's own permittivity: 20 changes are off by 24%, 26% and 26% of their mean size; the sign is right in 20, 19 and 20 of 20.", "Anatase's soft mode under strain, with no measurement on strained rutile, in r²SCAN+rVV10, PBEsol and the LDA: 3 changes are off by 113%, 121% and 62% of their mean size (mark 50%); the sign is right in 3, 3 and 3 of 3 (mark 100%). That misses.", "The permittivity in a field has no check against measurements for such oxides.", "Undoped oxides' soft modes at room temperature, in r²SCAN+rVV10, PBEsol and the LDA: 11 values are off by a mean 17%, 27% and 15%, or with signs −14%, −27% and −9% (mark 15%). That misses.", "Lattice constants from rutile to RuO₂, IrO₂ and SnO₂, in r²SCAN+rVV10, PBEsol and the LDA: 6 changes are off by 10%, 17% and 16% of their mean size (mark 20%); the sign is right in 6, 6 and 6 of 6 (mark 100%). That passes.", "Undoped oxides' lattice constants at room temperature, in r²SCAN+rVV10, PBEsol and the LDA: 12 values are off by a mean 0.2%, 0.3% and 1.2%, or with signs −0.2%, −0.3% and −1.2% (mark 0.5%). That passes.", "Undoped oxides' optical permittivity, which for the first method is PBEsol's on its structure, in r²SCAN+rVV10, PBEsol and the LDA: 7 values are off by a mean 15%, 16% and 15%, or with signs 15%, 16% and 15% (mark 10%). That misses.", "Undoped oxides' gaps, mostly optical ones, in HSE06, the dielectric-dependent hybrid, r²SCAN+rVV10, PBEsol and the LDA: 18 values are off by a mean 8%, 6%, 29%, 42% and 40%, or with signs −2.6%, 3.0%, −29%, −42% and −40% (mark 10%); 11 changes are off by 38%, 20%, 38%, 48% and 43% of their mean size (mark 50%); the sign is right in 10, 11, 10, 9 and 10 of 11 (mark 80%). That passes.", "A ferroelectric cell's permittivity is that of one frozen domain. So a dopant or strain that makes it more polar can lower it here, and yet raise it at room temperature, by bringing the Curie point nearer. No such permittivity has a check against measurements.", "A finer k-mesh moved a soft mode's force constant by up to 0.1 eV/Å² in rutile, anatase and SrTiO₃, which is about 3% of a permittivity of 100, and 30% of one of 1,000. Equivalent axes can differ by as much. Four cases were repeated whole on finer meshes, which moved their gaps by under 1%.", "In the first 63 repeats in Quantum ESPRESSO, with other potentials, PBEsol's 1/ε differed by a median 3%. Soft crystals differed more: KTaO₃'s permittivity was about 330 here and 2,500 there, and BaO's 109 and 75.", "The learned potential slightly favours polar forms. Of the first 135 cells that were searched again from another seed, two ended lower, by 1 and 4 meV per formula unit. "], "static_permittivity_normal_to_the_film": {"r²SCAN+rVV10": 27.5, "PBEsol": 28.5, "LDA": 27.0}, "static_permittivity_along_a_b_c": {"r²SCAN+rVV10": [27.4, 32.4, 27.5], "PBEsol": [28.4, 36.0, 28.5], "LDA": [26.9, 34.1, 26.9]}, "mean_static_permittivity": {"r²SCAN+rVV10": 29.1, "PBEsol": 31.0, "LDA": 29.3}, "principal_static_permittivities": {"r²SCAN+rVV10": [25.9, 28.9, 32.4], "PBEsol": [26.6, 30.2, 36.0], "LDA": [25.2, 28.6, 34.1]}, "optical_permittivity_along_a_b_c": {"PBEsol on the r²SCAN+rVV10 structure": [4.71, 4.52, 4.71], "PBEsol": [4.71, 4.5, 4.71], "LDA": [4.73, 4.52, 4.74]}, "normal to the film": {"static_permittivity's_numerical_range": {"r²SCAN+rVV10": [26.9, 28.2], "PBEsol": [27.8, 29.3], "LDA": [26.4, 27.6]}, "permittivity_between_fields_of_±1_MV_per_cm": {"r²SCAN+rVV10": 27.7, "PBEsol": 28.6, "LDA": 27.2}, "polarisation_gained_in_each_field_uC_per_cm2": {"r²SCAN+rVV10": [2.37, 2.37], "PBEsol": [2.44, 2.44], "LDA": [2.32, 2.32]}, "energy_stored_in_each_field_J_per_cm3": {"r²SCAN+rVV10": [1.2, 1.2], "PBEsol": [1.22, 1.22], "LDA": [1.17, 1.17]}}, "soft_mode_along_a_b_c_per_cm": {"r²SCAN+rVV10": [131, 91, 131], "PBEsol": [127, 85, 127], "LDA": [132, 90, 132]}, "its_share_of_the_ions'_permittivity": {"r²SCAN+rVV10": [0.19, 0.35, 0.2], "PBEsol": [0.21, 0.45, 0.21], "LDA": [0.21, 0.4, 0.21]}, "the_cell's_lowest_and_highest_optical_vibration_per_cm": {"PBEsol": [76, 638]}, "gap_eV": {"r²SCAN+rVV10": 5.12, "PBEsol": 4.51, "LDA": 4.44, "HSE06": 6.59, "dielectric-dependent hybrid": 6.97}, "dielectric-dependent_hybrid's_share_of_exact_exchange": 0.215, "space_group": {"r²SCAN+rVV10": "Pnma", "PBEsol": "Pnma", "LDA": "Pnma"}, "a_b_c_A": {"r²SCAN+rVV10": [4.15, 4.15, 4.151], "PBEsol": [4.138, 4.138, 4.138], "LDA": [4.104, 4.104, 4.107]}, "angles_deg": {"r²SCAN+rVV10": [90.0, 88.3, 90.0], "PBEsol": [90.0, 88.2, 90.0], "LDA": [90.0, 88.3, 90.0]}, "volume_per_formula_unit_A3": {"r²SCAN+rVV10": 71.47, "PBEsol": 70.82, "LDA": 69.16}, "mean_polar_shift_of_Lu_along_a_b_c_A": {"r²SCAN+rVV10": [0.0, 0.0, 0.0], "PBEsol": [0.0, 0.0, 0.0], "LDA": [0.0, 0.0, 0.0]}, "mean_angle_at_the_anions_that_join_octahedra_deg": {"r²SCAN+rVV10": 143.0, "PBEsol": 142.3, "LDA": 142.5}, "as_a_film": {"normal_along_a_b_c": [-0.01, 0.0, 1.0], "mean_stress_in_the_plane_GPa": {"r²SCAN+rVV10": 0.0, "PBEsol": -0.1, "LDA": 0.0}, "energy_over_the_stress-free_cell_meV_per_formula_unit": {"r²SCAN+rVV10": -0.1, "PBEsol": 0.0, "LDA": 0.0}}, "what_explains_them_in_r²SCAN+rVV10": {"by_element": {"La": {"mean_bond_A": 2.485, "shortest_bond_A": 2.366, "coordination": 5.8, "largest_shift_A": 0.3, "mean_PBEsol_born_charge_along_a_b_c_e": [4.3, 3.81, 4.3]}, "Lu": {"mean_bond_A": 2.188, "shortest_bond_A": 2.176, "coordination": 6.0, "largest_shift_A": 0.0, "mean_PBEsol_born_charge_along_a_b_c_e": [3.84, 3.79, 3.84]}, "O": {"largest_shift_A": 0.73, "mean_PBEsol_born_charge_along_a_b_c_e": [-2.71, -2.53, -2.71]}}, "framework's_bonds": {"ideal": 24, "lost": 0, "new": 0}, "valence_edge": {"over_the_mean_potential_at_the_oxygen_cores_eV": 121.38, "elements'_shares": {"O": 0.87, "Lu": 0.07, "La": 0.05}}, "conduction_edge": {"over_the_mean_potential_at_the_oxygen_cores_eV": 126.5, "elements'_shares": {"La": 0.7, "Lu": 0.27}}}, "changes": {"from": "perovskite LaLuO₃, stress-free", "1000 over the mean static permittivity": {"r²SCAN+rVV10": 0.0, "PBEsol": 0.0, "LDA": -0.2, "methods_agree_on_the_sign": "too close to tell"}, "the gap, in eV": {"r²SCAN+rVV10": 0.0, "PBEsol": 0.0, "LDA": 0.0, "HSE06": 0.0, "dielectric-dependent hybrid": 0.0, "methods_agree_on_the_sign": "too close to tell"}}, "wholly_in_r²SCAN+rVV10": {"method": "The same structure and force constants, with r²SCAN+rVV10's own optical permittivity and Born charges, from finite fields on a k-mesh of their own. In tests in PBEsol, such meshes made the optical permittivity 2 to 3% too low.", "static_permittivity_along_a_b_c": [27.0, 32.2, 27.0], "optical_permittivity_along_a_b_c": [4.32, 4.14, 4.32]}, "r²SCAN+rVV10_structure": {"cell_A": [[4.274, 0.0, 4.149], [-4.026, 0.0, 4.149], [0.0, -8.3, 0.0]], "fractional_positions": {"La": "0.0482 0.0136 0.5000; 0.9518 0.9864 0.0000; 0.5481 0.4863 0.5000; 0.4519 0.5137 0.0000", "Lu": "0.0000 0.5000 0.7500; 0.0000 0.5000 0.2500; 0.5000 0.0000 0.7500; 0.5000 0.0000 0.2500", "O": "0.9531 0.6163 0.5000; 0.0469 0.3837 0.0000; 0.3027 0.3041 0.6884; 0.4531 0.8837 0.5000; 0.3027 0.3041 0.3116; 0.5469 0.1163 0.0000; 0.1973 0.8041 0.8116; 0.1973 0.8041 0.1884; 0.8027 0.1959 0.6884; 0.6973 0.6959 0.8116; 0.8027 0.1959 0.3116; 0.6973 0.6959 0.1884"}}, "run_times": ["a search with the learned potential PET-MAD, 2 runs (20 atoms): 65 to 116 s each on 16 vCPUs (AMD EPYC, Intel Xeon).", "PBEsol relaxation in VASP, 4 runs (20 atoms): 122 to 284 s each on 16 vCPUs (AMD EPYC, Intel Xeon).", "PBEsol forces on displaced atoms in VASP, 5 runs (20 atoms): 930 to 1,073 s each on 16 vCPUs (AMD EPYC, Intel Xeon).", "r²SCAN+rVV10 relaxation in VASP, 2 runs (20 atoms): 884 to 1,218 s each on 16 vCPUs (AMD EPYC).", "PBEsol permittivity and Born charges by perturbation theory in VASP, 3 runs (20 atoms): 703 to 815 s each on 16 vCPUs (AMD EPYC, Intel Xeon).", "r²SCAN+rVV10 forces on displaced atoms in VASP, 5 runs (20 atoms): 794 to 1,398 s each on 16 vCPUs (AMD EPYC, Intel Xeon).", "r²SCAN+rVV10 relaxation under constant forces in VASP (20 atoms): 796 s on 16 vCPUs (Intel Xeon).", "r²SCAN+rVV10 levels on a fine mesh in VASP (20 atoms): 364 s on 16 vCPUs (AMD EPYC).", "PBEsol relaxation under constant forces in VASP (20 atoms): 256 s on 16 vCPUs (AMD EPYC).", "PBEsol levels on a fine mesh in VASP, 3 runs (20 atoms): 169 to 245 s each on 16 vCPUs (AMD EPYC).", "LDA relaxation in VASP, 2 runs (20 atoms): 355 to 429 s each on 16 vCPUs (AMD EPYC).", "LDA forces on displaced atoms in VASP, 2 runs (20 atoms): 530 to 640 s each on 16 vCPUs (Intel Xeon).", "LDA permittivity and Born charges by perturbation theory in VASP (20 atoms): 828 s on 16 vCPUs (AMD EPYC).", "LDA relaxation under constant forces in VASP (20 atoms): 223 s on 16 vCPUs (AMD EPYC).", "LDA levels on a fine mesh in VASP (20 atoms): 123 s on 16 vCPUs (Intel Xeon).", "HSE06 single point in VASP, 2 runs (20 atoms): 566 to 630 s each on 32 vCPUs (AMD EPYC, Intel Xeon).", "dielectric-dependent hybrid single point in VASP (20 atoms): 521 s on 32 vCPUs (AMD EPYC).", "r²SCAN+rVV10 permittivity and Born charges in finite fields in VASP (20 atoms): 1,211 s on 32 vCPUs (AMD EPYC)."]}